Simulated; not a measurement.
{"formula": "WO3", "space_group": "P-1", "property": "point defect", "of": {"defect": "Sb on W's site", "site": ["W", "2i", 0.2514, 0.5292, 0.7192]}, "method": {"name": "HSE06 supercell at one k-point, with the atoms held where r²SCAN left them after a search in PBEsol, and corrected for its size", "program": "VASP 6.6.1, with our DFT code for the band gap and the permittivities, and pydefect 0.10.1 for the correction", "known_error": "Only two deep acceptors' levels were checked, which were 0.06 and 0.13 eV deeper than measured; it binds localised holes less deeply than our study in r²SCAN, by up to 2 eV in the widest gaps."}, "notes": ["Only the nearest neighbours are listed, so longer bonds may be left out.", "In such a compound of W, HSE06's gap may be too wide as well as too narrow, and the levels' depths err with it.", "The remaining notes are on the crystal's structure and ground state.", "The gap in r²SCAN is typically 20 to 30% too narrow, by our tests."], "caution": "Some of these results are doubtful; see the notes after them.", "values": {"host_band_gap_eV": 2.97, "stable_charges": null, "transition_levels": [{"charges": "+2/-1", "above_valence_band_eV": null, "below_conduction_band_eV": null}]}, "structure": {"cell": {"a": 7.361, "b": 7.525, "c": 7.734, "alpha": 89.02, "beta": 89.31, "gamma": 89.33}, "sites": [["W", "2i", 0.2429, 0.022, 0.284], ["W", "2i", 0.2488, 0.5244, 0.2167], ["W", "2i", 0.2514, 0.5292, 0.7192], ["W", "2i", 0.257, 0.0267, 0.7815], ["O", "2i", -0.0001, 0.9667, 0.2828], ["O", "2i", 0.0019, 0.4663, 0.7805], ["O", "2i", 0.2178, 0.5351, 0.4947], ["O", "2i", 0.2154, 0.0342, 1.0052], ["O", "2i", 0.2169, 0.2586, 0.276], ["O", "2i", 0.214, 0.7588, 0.7693], ["O", "2i", 0.2855, 0.7589, 0.2246], ["O", "2i", 0.2835, 0.2585, 0.731], ["O", "2i", 0.2823, 0.488, 0.9947], ["O", "2i", 0.2843, 0.9871, 0.5054], ["O", "2i", 0.4979, 0.4655, 0.282], ["O", "2i", 0.4996, 0.0331, 0.2153]], "relaxed_in": "r²SCAN", "starting_structure": "a measured one from the Crystallography Open Database"}, "ground_state": {"method": "r²SCAN", "program": "our DFT code", "energy_above_hull_meV_per_atom": 0, "magnetic_order": "none"}, "notes_on_the_results": {"notes": ["Charges from +3 to −1 were calculated, in a supercell of 64 atoms whose images lie 10.5 Å apart. There, at one mean-value k-point, away from Γ, VASP relaxed 15 defect structures with PBEsol, and then, with r²SCAN, the best at each charge that the defect held. A relaxation stops, often at its first step in the second functional, once it is predicted to gain under 4 meV more in the first or 8 meV in the second, and that gain is counted. One that runs out of steps may have up to 50 meV left. The size correction (after Kumagai and Oba) uses a static permittivity of 11 to 79 by axis. Of three sites it is on the one that is lowest at a charge of −1, by 0.01 and 0.04 eV in PBEsol. Its other charges were started only there, and on another site its levels may differ. Of the four sites that W has, only three were calculated.", "VASP then ran HSE06 on four of the defect's structures and on the perfect cell, with the atoms held. Those are the states that were stable in r²SCAN or might become so, and the hybrid hasn't tested any other charge. The valence-band top is the perfect cell's highest level, moved by r²SCAN's step from its k-point to the true top, and the gap of 3.0 eV is HSE06's by our DFT code. These values leave out spin–orbit coupling, which narrows the ground state's gap by 0.05 eV.", "The study in r²SCAN has these doubts. The closed shell at a charge of +1 came out unstable beside a stable open one, from whose structure it wasn't started. So a lower form or spin of it may have been missed, and its energy and levels aren't settled. By this method a hole also traps itself in the perfect crystal, by 0.35 eV, so no more than the rest of its depth binds it to the defect. The hybrid ran only on its structures, so a level beside a charge of +1 isn't settled here either.", "As the Fermi level rises through the gap, the defect's charge seems to go from +2 to −1. (+2/−1) isn't settled, and came out 0.97 eV above the valence-band top and 2.00 eV below the conduction-band bottom. It takes more than one electron at once (negative U), and there the charge +1 lies 0.29 eV higher and 0 lies 0.11 eV higher.", "Counting from the valence-band top, the study from r²SCAN's energies, in the same gap, has (+2/0) unsettled at 0.81 eV; (0/−1) at 0.89 eV. That study's energy at a charge of 0 isn't plain r²SCAN's, whose self-interaction tends to spread a carrier. The trapped hole's energy is taken from its orbital, as calculated in the same structure without that carrier. Not all of that study's levels are settled.", "At a charge of −1, it has 6 O at 1.92 to 2.09 Å, where W had 6 O at 1.76 to 2.16 Å. At a charge of +2, with one unpaired electron and 91% of the atoms' spin on two O, it has 6 O at 1.89 to 2.13 Å, where W had 5 O at 1.76 to 2.05 Å, and lies 0.6 Å off the site, and one O atom has moved 1.3 Å off its site.", "At a charge of +2, HSE06 leaves a force of 1.5 eV/Å, net of any in the perfect cell, on an atom, so that state might gain up to some tenths of an eV by relaxing. With self-interaction taken out, the study in r²SCAN traps a hole 0.89 eV from the valence-band top, at a charge of 0. Methods can differ by half an eV or more on such a carrier, even on one structure."]}, "run_times": {"this_property": ["Our DFT code, r²SCAN single point (32 atoms, 3×3×3 k-mesh): 17 s on 4 vCPUs (Intel Xeon 6975P-C).", "Our DFT code, HSE06 single point (32 atoms, 3×3×3 k-mesh): 2.1 min on 32 vCPUs (AMD EPYC).", "Our DFT code, r²SCAN single point with band energies (32 atoms, 48 k-points, bands at 4 k-points): 31 s on 16 vCPUs (Intel Xeon).", "Our DFT code, r²SCAN DFPT Γ-point phonons, permittivity and Born charges with their ground state (32 atoms, 36 k-points, further k-points of its own for the field's response): 4.0 min on 16 vCPUs (AMD EPYC).", "pydefect, finite-size charge corrections, 28 runs: 1 to 3 s each on 4 vCPUs, summing to 63 s.", "Its runs, timed or not, include those on the perfect crystal, and the semilocal search for the defect's structures."]}}